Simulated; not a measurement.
{"formula": "Sr3Sn4Bi", "space_group": "I4/mcm", "property": "optical response and colour of a metal", "method": {"name": "r²SCAN", "program": "dft", "known_error": "In our tests on 21 metals, its reflectance near 633 nm missed the measured one by 4 percentage points in the median, but by 19 to 28 in copper, TiN and AuAl₂, and in an earlier test by 38 in VN."}, "notes": ["The spectrum is that of independent particles, without local fields or spin–orbit coupling. The free electrons' damping isn't calculated, but taken as 0.1 eV. The transitions between bands are smeared by 0.1 eV, and their lifetimes, which would smooth peaks and dips, are left out.", "A reflectance is a flat surface's at normal incidence, and the colour is that of its mirror reflection in daylight. They and ε are means over polarisations. The film is free-standing and has that mean ε, and the sunlight is AM1.5G. The sphere is far smaller than the wavelength, and a value for a range is a mean over photon energy.", "The lowest plasmon is taken as the first energy at which ε₁ rises through zero with an ε₂ under 2, or under 5 if that zero is sharp. The strongest peak of energy loss can lie far higher. Over 8 eV ε₁ often grazes zero, so the plasmon can be many eV wide, and another zero could have counted. Its energy hasn't been tested against measurement."], "values": {"unscreened_plasma_energy_of_free_electrons_eV": 2.17, "least_unscreened_plasma_energy_over_polarisations_eV": 1.95, "polarisation_of_plasmon_and_onset": "across c", "lowest_plasmon_eV": 11.9, "interband_onset_eV": null, "reflectance_percent": {"450 nm": 50, "550 nm": 53, "633 nm": 56, "650 nm": 56}, "permittivity_at_633_nm": {"ε1": -2.5, "ε2": 22}, "interband_ε2": {"0.5 eV": 23, "0.75 eV": 13, "1 eV": 21, "1.25 eV": 29, "1.5 eV": 28, "2 eV": 21, "3 eV": 12, "5 eV": 6.1}, "plasmonic_quality_−ε1/ε2_at_633_nm": 0.11, "colour_CIELAB": {"L*": 78, "a*": 2, "b*": 3, "C*": 4}, "sunlight_absorbed_by_an_opaque_piece_percent": 47, "daylight_through_a_10_nm_film_percent": 26, "width_of_hyperbolic_range_eV": 0.0, "absorption_of_a_small_sphere_in_water_um2_per_um3": {"400 to 700 nm": 16, "700 to 1350 nm": 4.2}, "mean_interband_ε2_from_800_to_2500_nm": 23}, "structure": {"cell": {"a": 8.999, "c": 12.874}, "sites": [["Sr", "4a", 0, 0, 0.25], ["Sr", "8h", 0.1644, 0.6644, 0], ["Sn", "16l", 0.1437, 0.6437, 0.3073], ["Bi", "4c", 0, 0, 0]], "relaxed_in": "r²SCAN", "starting_structure": "a calculated one from the Materials Project"}, "ground_state": {"method": "r²SCAN", "program": "dft", "energy_above_hull_meV_per_atom": 13, "magnetic_order": "none"}, "notes_on_the_results": {"notes": ["The free electrons' plasma energy is 2.17 eV (2.3 across c and 2.0 along c). The plasmon is given for light polarised across c, where the crystal conducts best. That polarisation's ε₁ first rises through zero at 0.60 eV, but with an ε₂ of 19 that is too damped to count as a plasmon. The lowest zero that is sharp, or has little loss, is the plasmon at 11.90 eV.", "Up to 8 eV, the mean ε₂ of the transitions between bands has a local peak of 30 at 1.4 eV. For light polarised across c, the ε₂ of the transitions between bands is already over 1 at 0.3 eV, the lowest energy that is looked at, so no onset is given. A clear window, in which it stays under 1 just above the plasmon, is looked for only where the plasmon lies under 5 eV.", "At 633 nm, by axis, ε is −4.9 + 26i across c and 2.4 + 13i along c. Depending on the polarisation, it reflects 61% across c and 44% along c, a contrast of 17 points.", "The absorption of a small sphere of it in water has no strong, clear peak between 0.5 and 5 eV, but rises to 84 μm² per μm³ by 5 eV. The sphere's plasmon needs ε₁ near −3.5 and a small ε₂.", "From 1.73 eV to 3.47 eV, ε₁ is negative for one polarisation and positive for another, and that is the widest of several such stretches. But to count as hyperbolic it has to be larger in size than ε₂ in both, and no such range is 0.05 eV wide. Within that stretch it comes nearest at 3.08 eV, where ε is −5.0 + 11i across c and 4.3 + 12i along c."]}, "run_times": {"this_property": ["r²SCAN single point with independent-particle optics (16 atoms, 5×5×5 k-mesh, 271 bands, k·p interpolation between the k-points): 3.2 min on 4 vCPUs (AMD EPYC)."]}}